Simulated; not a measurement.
{"formula": "Cs3Pb2MgF9", "space_group": "P-3m1", "property": "refractive index and optical absorption", "method": {"name": "r²SCAN with spin–orbit coupling, by independent particles, with the shift that would give HSE06's gap without the coupling, and without excitons, local fields or phonons", "program": "dft", "known_error": "In our tests it missed 15 measured gaps of compounds of Tl, Pb or Bi by 0.4 eV on average, mostly too low, and eight refractive indices were 4% too high."}, "notes": ["Each transition is smeared by 0.1 eV, which limits how well an onset is placed.", "In our tests on five halides of Tl or Pb, HSE06's gap with the coupling was 0.4 to 1.0 eV narrower than the measured one.", "The remaining notes are on the crystal's structure and ground state.", "Without spin–orbit coupling, the gap in r²SCAN of a halide of Tl or Pb is typically about 10% too narrow.", "With spin–orbit coupling a gap in r²SCAN is usually too narrow, so it needn't be nearer the real one than the gap without."], "structure": {"cell": {"a": 6.476, "c": 7.934}, "sites": [["Cs", "1a", 0, 0, 0], ["Cs", "2d", "1/3", "2/3", 0.3345], ["Pb", "2d", "1/3", "2/3", 0.8095], ["Mg", "1b", 0, 0, 0.5], ["F", "3e", 0.5, 0, 0], ["F", "6i", 0.1467, 0.8533, 0.6467]], "relaxed_in": "r²SCAN", "starting_structure": "a calculated one from the Alexandria database"}, "values": {"refractive_index_at_long_wavelengths": 1.67, "electronic_permittivity": 2.79, "refractive_index_at_589_nm": 1.7, "birefringence_at_long_wavelengths": 0.007, "birefringence_at_589_nm": 0.008, "abbe_number": 33, "onset_of_direct_absorption_at_1_per_μm_eV": 4.76, "onset_above_band_gap_eV": 0.28, "onset_of_direct_absorption_at_10_per_μm_eV": 4.82, "direct_absorption_at_589_nm_per_μm": 0, "efficiency_of_an_ideal_solar_cell_0.5_μm_thick_by_direct_absorption_percent": 0.0}, "ground_state": {"method": "r²SCAN", "program": "dft", "energy_above_hull_meV_per_atom": 3, "magnetic_order": "none"}, "notes_on_the_results": {"notes": ["Every transition is moved up by 0.74 eV, which without the coupling would make the least direct gap 5.79 eV, as in HSE06. The coupling narrows r²SCAN's least direct gap by 1.03 eV, to 4.03 eV, which the shift makes 4.76 eV. It narrows r²SCAN's band gap by 0.98 eV, and the same change turns the 5.46 eV in HSE06 into 4.48 eV.", "Up to 12 eV, the mean ε₂, smoothed by 0.1 eV, has 5 peaks, of which the lowest in energy and the most prominent are 1.8 at 6.0 eV, 1.8 at 6.5 eV, 1.7 at 7.8 eV and 1.6 at 9.4 eV.", "Without the coupling, by the same functional and shift, absorption would reach 1 per μm at 5.79 eV, which is 0.33 eV above its band gap of 5.46 eV; the index at 589 nm would be 1.68; the Abbe number would be 40.0; a film's efficiency would be 0.0%."]}, "run_times": {"this_property": ["r²SCAN single point (15 atoms, 36 k-points): 9 s on 4 vCPUs (Intel Xeon).", "HSE06 single point with band energies (15 atoms, 18 k-points, bands at 2 k-points): 15 s on 16 vCPUs (Intel Xeon).", "r²SCAN+SOC single point with band energies (15 atoms, 36 k-points, with a search for the band edges over many further k-points): 10 s on 16 vCPUs (Intel Xeon).", "r²SCAN+SOC single point with independent-particle optics (15 atoms, 4×4×4 k-mesh, 16×16×16 k-mesh for the optics, 242 bands): 11 min on 16 vCPUs (Intel Xeon).", "r²SCAN single point with independent-particle optics (15 atoms, 4×4×4 k-mesh, 16×16×16 k-mesh for the optics, 121 bands): 88 s on 16 vCPUs (Intel Xeon).", "r²SCAN single point with independent-particle optics (15 atoms, 72 k-points, 121 bands, k·p interpolation between the k-points): 42 s on 4 vCPUs (Intel Xeon).", "Together these used 3.4 vCPU-hours."]}}